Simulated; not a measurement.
{"formula": "Ba2GeS4", "space_group": "Pnma", "property": "electric field gradients and quadrupole couplings", "method": {"name": "r²SCAN+rVV10", "program": "dft", "known_error": "In our tests on 74 crystals, 83 quadrupole couplings of various elements lay typically 10% from the measured ones, and within 25% four times in five, though small ones can be far off."}, "notes": ["The gradients are for atoms at rest. Vzz is the tensor's principal value of largest size. A coupling is the size of eQVzz/h, for the isotope's tabulated quadrupole moment Q (Stone, IAEA, INDC(NDS)-0833, 2021). A site's number counts its element's sites in the structure's order.", "The remaining notes are on the crystal's structure and ground state.", "A real form can lie above another if it is made at high pressure or temperature. DFT can also misrank two forms, as r²SCAN puts rutile above anatase, and hcp Co above bcc.", "The gap in r²SCAN+rVV10 is typically 20 to 30% too narrow, by our tests."], "values": {"sites": {"Ba1": {"Vzz_1e21_V_per_m2": -8.42, "asymmetry": 0.28, "isotope": "137Ba", "quadrupole_coupling_size_MHz": 48.0, "highest_NQR_line_MHz": 24.3}, "Ba2": {"Vzz_1e21_V_per_m2": 5.74, "asymmetry": 0.13, "isotope": "137Ba", "quadrupole_coupling_size_MHz": 32.8, "highest_NQR_line_MHz": 16.4}, "Ge": {"Vzz_1e21_V_per_m2": 1.72, "asymmetry": 0.17, "isotope": "73Ge", "quadrupole_coupling_size_MHz": 8.16, "highest_NQR_line_MHz": 1.36}, "S1": {"Vzz_1e21_V_per_m2": 13.9, "asymmetry": 0.03, "Vzz_axis": "towards a neighbouring Ge", "isotope": "33S", "quadrupole_coupling_size_MHz": 23.3, "highest_NQR_line_MHz": 11.7}, "S2": {"Vzz_1e21_V_per_m2": 12.9, "asymmetry": 0.07, "Vzz_axis": "towards a neighbouring Ge", "isotope": "33S", "quadrupole_coupling_size_MHz": 21.7, "highest_NQR_line_MHz": 10.9}, "S3": {"Vzz_1e21_V_per_m2": 12.7, "asymmetry": 0.05, "Vzz_axis": "towards a neighbouring Ge", "isotope": "33S", "quadrupole_coupling_size_MHz": 21.3, "highest_NQR_line_MHz": 10.7}}}, "structure": {"cell": {"a": 8.963, "b": 6.831, "c": 12.279}, "sites": [["Ba", "4c", 0.0186, 0.25, 0.1704], ["Ba", "4c", 0.3738, 0.25, 0.9179], ["Ge", "4c", 0.2725, 0.25, 0.5754], ["S", "4c", 0.0161, 0.25, 0.9048], ["S", "4c", 0.1877, 0.25, 0.4062], ["S", "8d", 0.1743, 0.5131, 0.6471]], "relaxed_in": "r²SCAN+rVV10", "starting_structure": "a measured one from the Crystallography Open Database"}, "ground_state": {"method": "r²SCAN+rVV10", "program": "dft", "energy_above_hull_meV_per_atom": 15, "magnetic_order": "none"}, "notes_on_the_results": {"notes": ["By Löwdin's projections, S1's p orbital along the axis of Vzz holds 1.31 electrons, and the two across it 1.71 each on average; S2's p orbital along the axis of Vzz holds 1.33 electrons, and the two across it 1.69 each on average; S3's p orbital along the axis of Vzz holds 1.32 electrons, and the two across it 1.69 each on average. These counts move charge from anions to cations, so they compare only between sites with like neighbours, and to about 0.03 electron. In our tests such counts followed large changes of a gradient, but not always those of about 10%.", "The remaining notes are on the crystal's structure and ground state.", "The crystal lies 15 meV per atom above another structure of this formula, one built by analogy with a form of Sr₂GeS₄, in space group P2_1/m."]}, "run_times": {"this_property": ["r²SCAN+rVV10 single point with electric field gradients (28 atoms, 48 k-points): 15 s on 16 vCPUs (AMD EPYC).", "r²SCAN+rVV10 single point (28 atoms, 48 k-points): 24 s on 16 vCPUs (AMD EPYC).", "Together these used 10 vCPU-minutes."]}}